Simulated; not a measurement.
{"formula": "CsAgPdBr6", "space_group": "P312", "property": "relaxed structure and formation energy", "method": {"name": "r²SCAN+rVV10", "program": "dft"}, "notes": ["A learned potential took the relaxation's first steps, and DFT finished it. No distortion of lower symmetry was looked for, except any that an order of spins or orbitals brings, so the crystal may be unstable against one.", "The hull is built from a list of measured and predicted phases of these elements, in the same method. Most of those were relaxed by a learned potential and then loosely by DFT, which in a few left the potential's cell as it was.", "In our tests the cohesive energies of 22 transition metals missed by 0.4 eV per atom on average, and a compound carries its elements' errors in proportion.", "The formation energy is relative to bcc Cs, fcc Ag, fcc Pd (ferromagnetic in r²SCAN+rVV10, unlike the real metal; the moments lower that metal by about 10 meV per Pd atom) and solid Br₂.", "Our list of phases has no other structure of this formula, so none was compared.", "r²SCAN+rVV10 puts Cu's and Ag's filled d levels too high, so such a compound's gap is typically 1 to 2 eV too narrow, and can close."], "caution": "Some of these results are doubtful; see the notes after them.", "structure": {"cell": {"a": 6.952, "c": 7.844}, "sites": [["Cs", "1a", 0, 0, 0], ["Ag", "1d", "1/3", "2/3", 0.5], ["Pd", "1f", "2/3", "1/3", 0.5], ["Br", "6l", 0.3835, 0.0356, 0.6848]], "relaxed_in": "r²SCAN+rVV10", "before_relaxation": {"source": "a calculated one from the Alexandria database", "space_group": "P312", "cell": {"a": 7.158, "c": 7.932}, "sites": [["Cs", "1a", 0, 0, 0], ["Ag", "1d", "1/3", "2/3", 0.5], ["Pd", "1f", "2/3", "1/3", 0.5], ["Br", "6l", 0.3913, 0.0367, 0.6842]]}}, "values": {"formation_energy_eV_per_atom": -0.678, "energy_above_hull_meV_per_atom": 107, "cohesive_energy_eV_per_atom": 2.6, "band_gap_eV": 0.54, "gap_is_direct": false, "least_direct_gap_eV": 0.58, "density_g_per_cm3": 4.18, "volume_Å3_per_atom": 36.48, "magnetic_order": "none", "dimensions_of_bonding": 3, "is_polar": false, "nearest_neighbours_Å": {"Pd–Br": 2.49, "Ag–Br": 2.81, "Cs–Br": 3.55}, "neighbours": {"Cs": "6 Br at 3.55 Å [CsBr₆ octahedron, angles 77 to 108°]", "Ag": "6 Br at 2.81 Å [AgBr₆ octahedron, angles 76 to 96°]", "Pd": "6 Br at 2.49 Å [PdBr₆ octahedron]", "Br": "1 Pd at 2.49 Å, 1 Ag at 2.81 Å (Pd–Br–Ag 98°) and 1 Cs at 3.55 Å"}, "lowest_mixture_of_other_formulas": [{"formula": "Ag2PdBr6", "space_group": "R-3", "share_of_atoms": 0.5, "formation_energy_eV_per_atom": -0.377, "structure_is_from": "our own calculations"}, {"formula": "Cs2PdBr6", "space_group": "Fm-3m", "share_of_atoms": 0.5, "formation_energy_eV_per_atom": -1.194, "structure_is_from": "the Materials Project"}], "energy_above_that_mixture_meV_per_atom": 107}, "notes_on_the_results": {"notes": ["With a gap as narrow as this crystal's, r²SCAN+rVV10 can put the wrong valley lowest, as it does in Ge.", "Through its 6 Br, Ag shares edges with 3 Pd. Through its 6 Br, Pd shares edges with 3 Ag. That count leaves out Cs.", "No moments survive from a start with parallel spins.", "The band gap is indirect, from a point near k = (0.34, 0.33, 0.19) to a point near k = (0.66, −0.32, 0.1). At their nearest, the two edges' k-points lie 0.24 Å⁻¹ apart. The least direct gap lies at a point near k = (0.34, 0.32, 0.04). Here k is in the reciprocal axes of the conventional cell."], "on_the_method": {"known_error": "On compounds with a large volume per atom in our tests, it missed measured formation enthalpies by 0.06 eV per atom and volumes by 1.7% on average. Its competing phases and elements may have used any of our builds. Put on one zero, their energies agreed within 0.13 meV per atom in nine of ten, but about one magnetic run in fifty ended in another state."}}, "run_times": {"relaxation_and_ground_state": ["The learned potential PET-MAD, first guess at the structure, which DFT may not use (9 atoms): 13 s on 4 vCPUs (Intel Xeon).", "r²SCAN+rVV10 single point, 2 runs (9 atoms): 23 s (48 k-points, spin-polarised) and 35 s (192 k-points) on 4 vCPUs (Intel Xeon).", "r²SCAN+rVV10 relaxation, 2 runs (9 atoms): 10 s (150 k-points, 2 steps) and 11 s (81 k-points, 6 steps) on 16 vCPUs.", "r²SCAN+rVV10 single point with band energies, 2 runs (9 atoms, 81 k-points): 13 s (bands at 67 k-points) and 15 s (bands at 63 k-points) on 16 vCPUs (Intel Xeon).", "r²SCAN+rVV10 single point with band energies (9 atoms, 81 k-points, bands at 39 k-points): 36 s on 4 vCPUs (Intel Xeon).", "Together these used 20 vCPU-minutes."]}}